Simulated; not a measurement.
{"formula": "MgSiO3", "space_group": "R-3", "property": "phonon spectrum", "method": {"name": "harmonic phonons by finite displacements in r²SCAN", "program": "The DFT code for the forces and phonopy 4.13 for the interpolation, with our own scripts for the force constants and sums", "known_error": "In our tests of r²SCAN on insulators without moments, the highest optical frequency at Γ, without any longitudinal shift, was typically 1.3% from the measured one (91 crystals) and the entropy at 298 K 1.2% (62), with nine in ten within about 6 and 4%, but one soft polar mode was 30% too low."}, "notes": ["The force constants are from frozen waves at 8 distinct wavevectors, on a superlattice that is at least 14 Å across.", "The LO–TO splitting is from Born charges and ε∞ found by perturbation theory with r²SCAN.", "The optical frequencies at Γ are without the shift of the longitudinal modes.", "The sums over the modes are given whether or not the crystal survives to each temperature, and leave out anharmonicity and thermal expansion.", "An instability between the calculated wavevectors could be missed, as could a weak one to a uniform strain.", "The Debye temperature is that of a Debye spectrum with the same mean frequency, and can lie far from the usual one, which rests on the sound waves.", "The dispersion's lines are in the reciprocal axes of the conventional cell, and run from Γ up to the wave that doubles the primitive cell. A point with * is interpolated, which is least sure for the lowest branches, and can make a real mode imaginary. At ζ = 0 the longitudinal modes have their shift for that direction.", "Wavevectors q are in the reciprocal axes of the conventional cell.", "The remaining notes are on the crystal's structure and ground state.", "The gap in r²SCAN is typically 20 to 30% too narrow, by our tests."], "structure": {"cell": {"a": 4.731, "c": 13.562}, "sites": [["Mg", "6c", 0, 0, 0.1404], ["Si", "6c", 0, 0, 0.3422], ["O", "18f", 0.0113, 0.3807, 0.9264]], "relaxed_in": "r²SCAN", "starting_structure": "a calculated one from the Materials Project"}, "values": {"has_imaginary_modes": false, "highest_frequency_cm-1": 949, "optical_frequencies_at_gamma_cm-1": [289, 331, 338, 338, 348, 348, 401, 401, 413, 443, 443, 482, 482, 498, 507, 586, 586, 620, 620, 651, 651, 677, 708, 775, 796, 797, 797], "highest_longitudinal_frequency_at_gamma_cm-1": 949, "frequencies_at_zone_boundary_cm-1": {"q = (0, 0, 3/2)": [158, 158, 241, 241, 258, 290, 370, 393, 393, 397, 397, 439, 453, 453, 482, 496, 507, 507, 567, 567, 620, 620, 671, 671, 673, 736, 787, 787, 814, 946], "q = (1/2, 0, 1/2)": [184, 206, 215, 260, 282, 315, 322, 352, 360, 402, 422, 449, 449, 454, 478, 491, 503, 505, 565, 572, 626, 645, 662, 692, 707, 737, 795, 798, 828, 876], "q = (0, 1/2, 1)": [194, 232, 253, 257, 276, 315, 327, 355, 357, 392, 409, 413, 441, 453, 478, 486, 495, 511, 561, 582, 618, 624, 683, 736, 749, 751, 783, 798, 820, 832]}, "dispersion_cm-1": {"(ζ, 0, 0)": {"ζ = 0": [0, 0, 0, 289, 331, 338, 348, 348, 356, 401, 401, 413, 443, 473, 482, 482, 498, 507, 586, 620, 620, 645, 651, 677, 708, 775, 796, 797, 797, 920], "ζ = 3/4": [154, 193, 246, 260, 278, 295, 337, 357, 366, 392, 412, 425, 451, 463, 472, 490, 518, 541, 554, 576, 603, 626, 691, 696, 699, 751, 788, 792, 816, 893], "ζ = 3/2": [194, 232, 253, 257, 276, 315, 327, 355, 357, 392, 409, 413, 441, 453, 478, 486, 495, 511, 561, 582, 618, 624, 683, 736, 749, 751, 783, 798, 820, 832]}, "(ζ, ζ, 0)": {"ζ = 0": [0, 0, 0, 289, 331, 338, 348, 348, 356, 401, 401, 413, 443, 473, 482, 482, 498, 507, 586, 620, 620, 645, 651, 677, 708, 775, 796, 797, 797, 920], "ζ = 1/3*": [201, 236, 241, 272, 285, 288, 316, 331, 346, 362, 433, 447, 450, 472, 477, 503, 514, 522, 532, 584, 603, 649, 652, 689, 744, 751, 789, 806, 832, 846], "ζ = 1/2": [194, 232, 253, 257, 276, 315, 327, 355, 357, 392, 409, 413, 441, 453, 478, 486, 495, 511, 561, 582, 618, 624, 683, 736, 749, 751, 783, 798, 820, 832]}, "(0, 0, ζ)": {"ζ = 0": [0, 0, 0, 289, 338, 338, 348, 348, 401, 401, 413, 423, 443, 443, 482, 482, 498, 558, 586, 586, 620, 620, 651, 651, 677, 730, 796, 797, 797, 949], "ζ = 3/4*": [98, 98, 176, 281, 288, 288, 380, 380, 399, 399, 399, 429, 446, 446, 493, 495, 495, 528, 579, 579, 619, 619, 660, 660, 674, 733, 792, 792, 806, 948], "ζ = 3/2": [158, 158, 241, 241, 258, 290, 370, 393, 393, 397, 397, 439, 453, 453, 482, 496, 507, 507, 567, 567, 620, 620, 671, 671, 673, 736, 787, 787, 814, 946]}}, "density_of_states": {"bin_width_cm-1": 50, "percent_of_modes": [0, 0, 1, 3, 6, 7, 9, 8, 8, 12, 7, 7, 6, 6, 5, 8, 5, 2, 1]}, "mean_frequency_cm-1": 504, "mean_frequency_by_element_cm-1": {"Mg": 353, "Si": 514, "O": 552}, "debye_temperature_of_the_mean_frequency_K": 968, "widest_gap_cm-1": 0, "zero_point_energy_meV_per_atom": 93.8, "vibrational_free_energy_meV_per_atom": {"50 K": 94, "100 K": 94, "200 K": 90, "298 K": 82, "600 K": 26, "1000 K": -99}, "vibrational_entropy_J_per_K_mol_atoms": {"50 K": 0.1, "100 K": 1.1, "200 K": 5.5, "298 K": 10.7, "600 K": 24.1, "1000 K": 35.8}, "isochoric_heat_capacity_J_per_K_mol_atoms": {"50 K": 0.4, "100 K": 3.0, "200 K": 10.4, "298 K": 15.6, "600 K": 21.8, "1000 K": 23.7}, "isochoric_specific_heat_at_298_K_J_per_g_K": 0.777, "mean_on_site_force_constant_N_per_m": {"Mg": 201, "Si": 506, "O": 320}, "rms_displacement_along_one_axis_at_298_K_Å": {"Mg": 0.064, "Si": 0.051, "O": 0.06}, "rms_displacement_along_one_axis_at_0_K_Å": {"Mg": 0.047, "Si": 0.038, "O": 0.048}, "rms_displacement_by_axis_at_298_K_Å": {"Mg": {"c": 0.066, "perpendicular to c": 0.063}, "Si": {"c": 0.054, "perpendicular to c": 0.05}, "O": {"c": 0.062, "perpendicular to c": 0.059}}}, "measured": ["Measured: Debye temperature 943 K (ilmenite, from elastic constants, from room-temperature mean sound velocity).", "Measured: Debye temperature 943 K (from elastic constants, from the density and sound velocities measured by Weidner and Ito).", "Measured: Debye temperature 943 K (ilmenite, 298 K, from elastic constants, from room-temperature elastic moduli).", "Measured: heat capacity 78 J/(mol K) (ilmenite, 300 K).", "Measured: heat capacity 77 J/(mol K) (300 K, smoothed fit to three published calorimetric data sets).", "Measured: highest zone-centre phonon 802 cm⁻¹ (powder, 293 K, Raman spectroscopy).", "Measured: standard entropy 54.013 J/(mol K) (akimotoite, 298 K).", "Measured: standard entropy 53.7 J/(mol K), or 10.74 J/(K·mol of atoms) (298.15 K, thermal relaxation calorimetry)."], "ground_state": {"method": "r²SCAN", "program": "dft", "energy_above_hull_meV_per_atom": 109, "magnetic_order": "none"}, "notes_on_the_results": {"notes": ["The zone's boundary is listed only where a wave doubles the cell. The softest mode there has 53% of its kinetic energy on O and 40% on Si, and moves the atoms mostly perpendicular to c. Si moves furthest.", "The spectrum has no gap wider than 6 cm⁻¹.", "The remaining notes are on the crystal's structure and ground state.", "The crystal lies 109 meV per atom above another structure of this formula, a measured one (COD 1548551) in space group P2_1/c."]}, "run_times": {"this_property": ["r²SCAN single point, 48 runs: from 6 s (10 atoms, 128 k-points) to 21 s (20 atoms, 64 k-points) on 4 vCPUs (AMD EPYC), summing to 14 min.", "r²SCAN single point, 60 runs (40 atoms, 32 k-points): 13 to 26 s each on 16 vCPUs (AMD EPYC), summing to 16 min.", "r²SCAN DFPT permittivity and Born charges with their ground state (10 atoms, 100 k-points, further k-points of its own for the field's response): 3 s on 16 vCPUs (AMD EPYC).", "phonopy, phonon spectrum and thermal properties from given force constants (10 atoms): 7 s on 4 vCPUs (AMD EPYC).", "phonopy, phonon density of states from given force constants (10 atoms): 4 s on 4 vCPUs (AMD EPYC).", "phonopy, phonon dispersion from given force constants (10 atoms): 2 s on 4 vCPUs (AMD EPYC).", "Together these used 5.2 vCPU-hours."]}}